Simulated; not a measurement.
{"formula": "SrMg2Sb2", "space_group": "P-3m1", "property": "band gap under pressure", "method": {"name": "r²SCAN+rVV10, from cells of slightly less and more volume with the shape and atoms relaxed, at 0 K", "program": "dft", "known_error": "In our tests of r²SCAN on nine mostly stiff crystals without moments, the gap's dE/d ln V was on average 1.0 eV from the measured one and its dE/dP 7 meV per GPa, though a soft crystal's error per GPa can be many times that."}, "notes": ["The slopes leave out spin–orbit coupling, which can change them.", "The remaining notes are on the crystal's structure and ground state.", "The gap in r²SCAN+rVV10 is typically 20 to 30% too narrow, by our tests.", "With spin–orbit coupling a gap in r²SCAN+rVV10 is usually too narrow, so it needn't be nearer the real one than the gap without."], "structure": {"cell": {"a": 4.709, "c": 7.818}, "sites": [["Sr", "1a", 0, 0, 0], ["Mg", "2d", "1/3", "2/3", 0.3723], ["Sb", "2d", "1/3", "2/3", 0.7429]], "relaxed_in": "r²SCAN+rVV10", "starting_structure": "a measured one from the Crystallography Open Database"}, "values": {"gap_slope_with_pressure_meV_per_GPa": -30.2, "gap_slope_with_log_volume_eV": 1.29, "least_direct_gap_slope_with_log_volume_eV": -1.97, "hydrostatic_bulk_modulus_GPa": 42.6}, "ground_state": {"method": "r²SCAN+rVV10", "program": "dft", "energy_above_hull_meV_per_atom": 0, "band_gap_eV": 1.3, "band_gap_with_spin_orbit_eV": 1.1, "magnetic_order": "none"}, "notes_on_the_results": {"notes": ["With 2% less and more volume (steps of 0.02 in ln V), and the shape and atoms relaxed, the pressure changes by +0.89 and −0.82 GPa, which is a bulk modulus of 42.6 GPa. Each 1% of volume changes a by 0.31% and c by 0.38%.", "The r²SCAN+rVV10 gap changes by −27 meV when squeezed and by +25 meV when stretched, so dE/d ln V is 1.29 eV and dE/dP is −30.2 meV per GPa.", "The least direct gap changes by +39 meV when squeezed and by −40 meV when stretched, so its dE/d ln V is −1.97 eV and its dE/dP is 46.2 meV per GPa."]}, "run_times": {"this_property": ["r²SCAN+rVV10 relaxation in a fixed cell, 5 runs (5 atoms, 288 k-points): from 15 s (3 steps) to 27 s (2 steps) on 4 vCPUs (AMD EPYC), summing to 93 s.", "r²SCAN+rVV10 single point with band energies, 3 runs (5 atoms, 75 k-points, bands at 24 k-points): 3 to 4 s each on 4 vCPUs (AMD EPYC), summing to 11 s.", "Together these used 6.9 vCPU-minutes."]}}